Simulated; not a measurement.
{"formula": "BaAgIn", "space_group": "C2/m", "property": "Bader charges", "method": {"name": "r²SCAN, with Bader's analysis of the density", "program": "our DFT code", "known_error": "In our tests on over 100 crystals, our DFT code's and VASP's mean charges of an element differed by 0.01 e in the median, and by about 0.3 e at most, in perchlorates, where our DFT code's match a calculation with all the electrons."}, "notes": ["A Bader charge is not an oxidation state: in a salt it's usually smaller, and in an alloy it also counts how the atoms share the space.", "Our own script averages the atoms' charges, and gives any maximum of the density on a bond between two like atoms of a non-metal or metalloid to those atoms.", "Electrons between the atoms, as in an electride, count as an atom's unless the density has a maximum there."], "values": {"mean_charges_e": {"Ba": 1.19, "Ag": -0.72, "In": -0.47}, "mean_basin_volumes_Å3": {"Ba": 29.6, "Ag": 29.9, "In": 32.0}}, "structure": {"cell": {"a": 11.522, "b": 5.147, "c": 8.468, "beta": 133.17}, "sites": [["Ba", "4i", 0.0559, 0, 0.312], ["Ag", "4i", 0.3319, 0, 0.2604], ["In", "4i", 0.3317, 0, 0.8994]], "relaxed_in": "r²SCAN", "starting_structure": "a calculated one from the Alexandria database"}, "ground_state": {"method": "r²SCAN", "program": "our DFT code", "energy_above_hull_meV_per_atom": 58, "magnetic_order": "none"}, "notes_on_the_results": {"notes": ["The remaining notes are on the crystal's structure and ground state.", "Another structure of this formula, one from Alexandria in space group Pnma, lies 11 meV per atom below the crystal."]}, "run_times": {"this_property": ["Our DFT code, r²SCAN single point with Bader charges (6 atoms, 500 k-points): 31 s on 4 vCPUs (AMD EPYC)."]}}